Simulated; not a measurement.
{"formula": "Gd2Be2GeO7", "space_group": "P-42_1m", "property": "relaxed structure and formation energy", "method": {"name": "r²SCAN", "program": "dft", "known_error": "On oxides and halides in our tests, it missed measured formation enthalpies by 0.07 eV per atom and volumes by 1% on average. Its competing phases and elements may have used one too. Put on one zero, their energies agreed within 0.13 meV per atom in nine of ten, but about one magnetic run in fifty ended in another state."}, "notes": ["A learned potential took the relaxation's first steps, and DFT finished it. No distortion of lower symmetry was looked for, except any that an order of spins or orbitals brings, so the crystal may be unstable against one.", "The hull is built from a list of measured and predicted phases of these elements, in the same method. Most of those were relaxed by a learned potential and then loosely by DFT, which in a few left the potential's cell as it was.", "A label such as O1 counts that element's sites, in the structure's order.", "Our list of phases has no other structure of this formula, so none was compared.", "The gap in r²SCAN is typically 20 to 30% too narrow, by our tests.", "r²SCAN can choose the wrong magnetic order, or give one to a crystal that really has none."], "caution": "Some of these results are doubtful; see the notes after them.", "values": {"formation_energy_eV_per_atom": -3.084, "energy_above_hull_meV_per_atom": 0, "cohesive_energy_eV_per_atom": 6.37, "band_gap_eV": 4.95, "gap_is_direct": true, "least_direct_gap_eV": 4.95, "density_g_per_cm3": 6.39, "volume_Å3_per_atom": 11.2, "magnetic_order": "antiferromagnetic", "kind_of_order_is_decided_in_this_method": false, "net_moment_μB_per_formula_unit": 0.0, "dimensions_of_bonding": 3, "is_polar": false, "nearest_neighbours_Å": {"Be–O": 1.56, "Ge–O": 1.74, "Gd–O": 2.29}, "neighbours": {"Gd": "8 O at 2.29 to 2.60 Å", "Be": "4 O (1 at 1.56, 1 at 1.58 and 2 at 1.70 Å) [BeO₄ tetrahedron, angles 101 to 117°]", "Ge": "4 O at 1.74 Å [GeO₄ tetrahedron]", "O1": "2 Be at 1.56 Å (131° apart) and 2 Gd at 2.29 Å", "O2": "1 Be at 1.58 Å and 3 Gd (1 at 2.36 and 2 at 2.48 Å)", "O3": "1 Be at 1.70 Å, 1 Ge at 1.74 Å and 2 Gd at 2.39 and 2.60 Å"}, "shortest_distances_of_other_pairs_Å": {"Be–Be": 2.84, "Be–Ge": 2.91, "Gd–Be": 3.08, "Gd–Gd": 3.35, "Gd–Ge": 3.69}, "lowest_mixture_of_other_formulas": [{"formula": "Gd2GeO5", "space_group": "P2_1/c", "share_of_atoms": 0.667, "formation_energy_eV_per_atom": -3.094, "structure_is_from": "the Materials Project"}, {"formula": "BeO", "space_group": "P6_3mc", "share_of_atoms": 0.333, "formation_energy_eV_per_atom": -2.978, "structure_is_from": "the Materials Project"}], "energy_above_that_mixture_meV_per_atom": -28}, "measured": ["Measured at an unlisted temperature: a = 7.480 Å and c = 4.842 Å (Ochi et al., Journal of the Ceramic Association Japan, 1983; COD 1536219). The relaxed volume is 0.8% smaller. In the measured cell, the relaxed fractional coordinates put every atom within 0.06 Å of its measured place.", "The measured magnetic order is antiferromagnetic, down to 0.49 K, by magnetic susceptibility and magnetisation, on a powder (Pula et al., arXiv:2505.04868, 2025).", "The measured Néel temperature is about 1 K, by magnetic susceptibility and magnetisation, on a powder (Pula et al., arXiv:2505.04868, 2025).", "The measured Weiss temperature is −3.05 K, from a fit between 20 and 300 K, by magnetic susceptibility, on a powder (Pula et al., arXiv:2505.04868, 2025).", "The measured effective moment of the f ion is 7.92 μB, fitted from 20 to 300 K, by magnetic susceptibility, on a powder (Pula et al., arXiv:2505.04868, 2025).", "A real order can be non-collinear, or repeat over a longer distance than any of the few arrangements that are calculated.", "Measured: volume 11.29 Å³/atom (diffraction)."], "structure": {"cell": {"a": 7.464, "c": 4.826}, "sites": [["Gd", "4e", 0.1588, 0.6588, 0.4957], ["Be", "4e", 0.3653, 0.8653, 0.0451], ["Ge", "2a", 0, 0, 0], ["O", "2c", 0, 0.5, 0.8203], ["O", "4e", 0.3577, 0.8577, 0.7181], ["O", "8f", 0.08, 0.1719, 0.7889]], "relaxed_in": "r²SCAN", "before_relaxation": {"source": "a measured one from the Crystallography Open Database", "space_group": "P-42_1m", "cell": {"a": 7.48, "c": 4.842}, "sites": [["Gd", "4e", 0.1591, 0.6591, 0.4967], ["Be", "4e", 0.363, 0.863, 0.05], ["Ge", "2a", 0, 0, 0], ["O", "2c", 0, 0.5, 0.821], ["O", "4e", 0.361, 0.861, 0.727], ["O", "8f", 0.08, 0.168, 0.795]]}}, "notes_on_the_results": {"notes": ["Through its 8 O, Gd shares a face with 1 Gd, edges with 4 Gd and 3 Be, and corners with 3 Be and 4 Ge. Through its 4 O, Be shares edges with 3 Gd, and corners with 3 Gd, 1 Be (Be–O–Be 131°) and 2 Ge. Through its 4 O, Ge shares corners with 8 Gd and 4 Be.", "The formation energy is relative to ferromagnetic hcp Gd, hcp Be, diamond Ge and O₂ molecules.", "The relaxed crystal is itself among the listed phases, one from the Materials Project, and the Materials Project or the COD lists a sample in its space group.", "The magnetic order is undecided, since the lowest states are too close to rank with confidence.", "The band gap is direct, at R."]}, "run_times": {"relaxation_and_ground_state": ["r²SCAN single point, 6 runs (24 atoms, spin-polarised): from 26 s (45 k-points, light settings) to 35 s (45 k-points) on 4 vCPUs (AMD EPYC), summing to 3.0 min.", "r²SCAN single point, 12 runs (spin-polarised): from 12 s (24 atoms, 45 k-points, light settings) to 49 s (24 atoms, 144 k-points) on 16 vCPUs (AMD EPYC), summing to 4.1 min.", "r²SCAN relaxation (24 atoms, 45 k-points, spin-polarised, 6 steps): 22 s on 16 vCPUs (AMD EPYC).", "r²SCAN single point with band energies, 2 runs (24 atoms, 144 k-points, spin-polarised): 32 s (bands at 5 k-points) and 48 s (bands at 68 k-points) on 16 vCPUs (AMD EPYC).", "Together these used 1.8 vCPU-hours."]}}